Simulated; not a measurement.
{"formula": "Nb3W4Cr", "space_group": "P4/mmm", "property": "electric field gradients and quadrupole couplings", "method": {"name": "r²SCAN", "program": "dft", "known_error": "In our tests on 74 crystals, 83 quadrupole couplings of various elements lay typically 10% from the measured ones, and within 25% four times in five, though small ones can be far off."}, "notes": ["The gradients are for atoms at rest. Vzz is the tensor's principal value of largest size. A coupling is the size of eQVzz/h, for the isotope's tabulated quadrupole moment Q (Stone, IAEA, INDC(NDS)-0833, 2021). A site's number counts its element's sites in the structure's order.", "Spin–orbit coupling is left out, which can move the gradients at and beside W. In our tests it moved some heavy elements' by next to nothing, and Bi's in Bi₂Se₃ by over half.", "We haven't compared a gradient at W1 and W2 with measurement, so the known error doesn't cover it.", "The remaining notes are on the crystal's structure and ground state.", "r²SCAN puts the magnetic metals Cr, Fe and Co too low in energy beside many of their compounds, so one that has been made can seem unstable, most of all where that element is among its competing phases."], "caution": "Some of these results are doubtful; see the notes after them.", "values": {"sites": {"Nb1": {"Vzz_1e21_V_per_m2": -0.23, "asymmetry": 0.0, "Vzz_axis": "along c", "isotope": "93Nb", "quadrupole_coupling_size_MHz": 1.78, "highest_NQR_line_MHz": 0.297}, "Nb2": {"Vzz_1e21_V_per_m2": 1.25, "asymmetry": 0.0, "Vzz_axis": "along c", "isotope": "93Nb", "quadrupole_coupling_size_MHz": 9.65, "highest_NQR_line_MHz": 1.61}, "W1": {"Vzz_1e21_V_per_m2": 5.72, "asymmetry": 0.0}, "W2": {"Vzz_1e21_V_per_m2": -2.35, "asymmetry": 0.0}, "Cr": {"Vzz_1e21_V_per_m2": -3.09, "asymmetry": 0.0, "isotope": "53Cr", "quadrupole_coupling_size_MHz": 11.2, "highest_NQR_line_MHz": 5.6}}}, "structure": {"cell": {"a": 3.174, "c": 12.749}, "sites": [["Nb", "1a", 0, 0, 0], ["Nb", "2g", 0, 0, 0.2558], ["W", "2h", 0.5, 0.5, 0.1291], ["W", "2h", 0.5, 0.5, 0.3858], ["Cr", "1b", 0, 0, 0.5]], "relaxed_in": "r²SCAN", "starting_structure": "a calculated one from the Alexandria database"}, "ground_state": {"method": "r²SCAN", "program": "dft", "energy_above_hull_meV_per_atom": 104, "magnetic_order": "none"}, "notes_on_the_results": {"notes": ["At Nb1, a coarser mesh of k-points changes the gradient by 17%.", "At Nb2, a coarser mesh of k-points changes the gradient by 6%.", "By Löwdin's projections, Nb1's d orbitals hold 4.38 electrons, and dxy + dx²−y² − (dxz + dyz)/2 − dz² is 0.00, with z along the axis of Vzz; Nb2's d orbitals hold 4.38 electrons, and dxy + dx²−y² − (dxz + dyz)/2 − dz² is +0.02, with z along the axis of Vzz. These counts move charge from anions to cations, so they compare only between sites with like neighbours, and to about 0.03 electron. A positive imbalance makes Vzz more positive, but uneven p orbitals, which aren't counted, often outweigh it.", "At W1, W2 and Cr, a coarser mesh of k-points may change the gradient by up to a quarter, or by 0.04 × 10²¹ V/m² where it is small."]}, "run_times": {"this_property": ["r²SCAN single point with electric field gradients (8 atoms, 3,240 k-points): 11 s on 16 vCPUs (AMD EPYC).", "r²SCAN single point with electric field gradients (8 atoms, 1,452 k-points): 16 s on 4 vCPUs (AMD EPYC).", "r²SCAN single point (8 atoms, 676 k-points): 16 s on 4 vCPUs (AMD EPYC).", "Together these used 5.1 vCPU-minutes."]}}